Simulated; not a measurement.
{"formula": "TaNi2TeSe2", "space_group": "P2_1/m", "property": "plasma frequency and Fermi velocity", "method": {"name": "r²SCAN+rVV10", "program": "The DFT code and BoltzTraP2 26.3.1", "known_error": "In our tests on 28 metals, its plasma frequencies missed the measured ones by 13% in the median and were mostly too high, most of all in the magnets Fe and FeSn, at 1.7 and 2.6 times the measured."}, "notes": ["BoltzTraP2 interpolated the bands from 608 irreducible k-points. The sums over the Fermi surface are at 300 K, without spin–orbit coupling. The plasma frequency is Drude's, unscreened. All electrons are taken to have one mean free path λ, which isn't calculated. Correlations that make electrons heavier are left out."], "values": {"plasma_frequency_eV": 1.78, "rms_fermi_velocity_1e5_m_per_s": 2.53, "resistivity_times_mean_free_path_1e-16_ohm_m2": 42.4, "lowest_plasma_frequency_eV": 1.01, "highest_plasma_frequency_eV": 2.55, "resistivity_times_mean_free_path_along_best_axis_1e-16_ohm_m2": 21.1, "resistivity_times_mean_free_path_along_worst_axis_1e-16_ohm_m2": 120}, "structure": {"cell": {"a": 7.416, "b": 3.662, "c": 9.755, "beta": 107.68}, "sites": [["Ni", "2e", 0.041, 0.25, 0.4305], ["Ni", "2e", 0.5877, 0.25, 0.0888], ["Ta", "2e", 0.2138, 0.25, 0.7086], ["Te", "2e", 0.7176, 0.25, 0.5041], ["Se", "2e", 0.5605, 0.25, 0.839], ["Se", "2e", 0.9287, 0.25, 0.17]], "relaxed_in": "r²SCAN+rVV10", "starting_structure": "a calculated one from the Open Quantum Materials Database"}, "ground_state": {"method": "r²SCAN+rVV10", "program": "dft", "energy_above_hull_meV_per_atom": 20, "magnetic_order": "none"}, "notes_on_the_results": {"notes": ["The plasma frequency is 2.55 eV along b, 1.38 at 17° from the normal to the bc plane and 1.01 at 17° from c, with a root mean square of 1.78. On their own k-mesh, these sums have 0.40 states per eV and atom at the Fermi level.", "The resistivity times λ is 21.1 × 10⁻¹⁶ Ω m² along b, 66.8 at 18° from the normal to the bc plane and 120 at 18° from c, with a harmonic mean of 42.4."]}, "run_times": {"this_property": ["r²SCAN+rVV10 single point with band energies, 5 runs (12 atoms, 180 k-points): from 14 s (bands at 88 k-points) to 36 s (bands at 608 k-points) on 16 vCPUs (AMD EPYC), summing to 2.0 min.", "BoltzTraP2, band interpolation and Boltzmann transport, 3 runs (12 atoms, 6 bands): from 2 s (88 irreducible k-points) to 4 s (608 irreducible k-points) on 4 vCPUs (AMD EPYC), summing to 9 s.", "Together these used 33 vCPU-minutes."]}}